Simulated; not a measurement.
{"formula": "K4CuAgSb2", "space_group": "C2/m", "property": "band gap", "method": {"name": "HSE06, without phonons or spin–orbit coupling, but for the values that name the coupling", "program": "dft", "known_error": "In our tests on 80 compounds of Cu or Ag, HSE06 missed the measured gap by 0.35 eV on average, and was usually too narrow."}, "notes": ["The change that spin–orbit coupling makes to the gap is from HSE06 made self-consistent with it.", "Coordinates of k are in the reciprocal axes of the conventional cell."], "values": {"band_gap_eV": 1.72, "gap_type": "indirect", "valence_top_at": "zone-boundary point k = (0, 1, 0)", "conduction_bottom_at": "Γ", "least_direct_gap_eV": 1.97, "least_direct_gap_at": "Γ", "band_gap_with_spin_orbit_eV": 1.7, "least_direct_gap_with_spin_orbit_eV": 1.95}, "structure": {"cell": {"a": 8.104, "b": 10.415, "c": 6.156, "beta": 91.94}, "sites": [["K", "8j", 0.1491, 0.3294, 0.251], ["Cu", "2a", 0, 0, 0], ["Ag", "2c", 0, 0, 0.5], ["Sb", "4i", 0.2573, 0, 0.2369]], "relaxed_in": "r²SCAN+rVV10", "starting_structure": "a calculated one from the Open Quantum Materials Database"}, "ground_state": {"method": "r²SCAN+rVV10", "program": "dft", "energy_above_hull_meV_per_atom": 16, "band_gap_eV": 1.34, "band_gap_with_spin_orbit_eV": 1.32, "magnetic_order": "none"}, "run_times": {"this_property": ["HSE06 single point with band energies (8 atoms, 64 k-points, bands at 2 k-points): 21 s on 16 vCPUs (AMD EPYC).", "HSE06 single point (8 atoms, 16 k-points): 9 s on 16 vCPUs (AMD EPYC).", "HSE06+SOC single point (8 atoms, 16 k-points): 35 s on 16 vCPUs (AMD EPYC).", "Together these used 17 vCPU-minutes."]}}